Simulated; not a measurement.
{"material": "ZrO2 with Be on 3.12% of the cation sites and compensating vacancies on 1.56% of the O sites, as a (001) film at 0% biaxial strain", "series": ["ZrO2 with 1 X on cation sites and 1 anion vacancy, in a cell of 32 formula units, as a (001) film at 0% strain: the element X changes", "Fluorite oxides with 1 Be on cation sites and 1 anion vacancy, in a cell of 32 formula units, as a (001) film at 0% strain: the host changes", "ZrO2 with 1 Be on cation sites and 1 anion vacancy, in a cell of 32 formula units, as a (001) film: the strain changes"], "method": "Plane-wave PAW DFT in our DFT code, with static nuclei, in a neutral periodic cell of 32 formula units, Zr31BeO63. Structures were searched with the learned potential PET-MAD, which also proposed the steps, and relaxed on r²SCAN+rVV10's forces at the k-point (¼, ¼, ¼). Values in r²SCAN, PBEsol and LDA are each relaxed again in that functional, on its own lattice, and HSE06's are single points on the r²SCAN+rVV10 structures. Energies, gaps and charges are taken on four k-points that include Γ, after a search for lower electronic states, which also tries spin in the main method, and in the others if the gap is narrow. A gap is between the last filled and the first empty level there, a defect's included. The smooth cutoff is centred at 570 eV, or 510 eV in HSE06. The film is a bulk cell with no surfaces, whose plane is held at this strain from the same composition's stress-free polar phase (positive is tensile). It can stretch and shear out of that plane. The polar phase's long axis is a, its polar and spacer layers alternate along b, and its polar axis is c. Space groups are those of the pure oxides. The starting state was tested for a plateau by relaxing its atoms further, towards 0.001 eV/Å, and then its cell if they moved, and any fall of over 0.5 meV per formula unit was kept. The reversed states and any minimum on a route weren't tested so. The cations are in one fixed quasi-random arrangement. Coordinations are Hoppe's effective ones, with their weighted bond lengths. The dopants' and vacancies' sites aren't searched again in the reversed state, so it can differ in energy. Uniform reversal is a climbing elastic band on which the rows of anions along c are held in step, as is the ions' net shift along a and b. The atoms are otherwise free. A barrier is its top over the starting state. That top wasn't tested for a second unstable direction, so a lower way may lie beside it. The polarisation is half the charge that a reversal moves along c, by Berry phases. Those phases, and the images' and the reversed state's energies, are at (¼, ¼, ¼). The steepest slope is the field along c at which the band's own path would run downhill throughout. Nothing is relaxed in a field, so it only estimates the intrinsic coercive field. Real films switch by nuclei and moving walls, at lower fields. The free path holds no atoms, and its barrier depends on the cell's size. It was searched with PET-MAD, on which its way between the saddles rests. The other methods have only the saddle that is highest in the main one.", "known_errors": ["The checks against measurements give mean differences, for r²SCAN+rVV10 unless another method is named. Our marks were set beforehand. A value's is in brackets, and changes between compositions or stresses have to be within 50% of their size, with 80% going the right way.", "The polarisation by the tetragonal route, against spontaneous ones inferred from Y-doped HfO2 films: 12% off on 3 values (mark 20%). This met our marks.", "That polarisation, against √3 times the remanent one of (111) HfO2 films with Ce, Y or Zr: 2.1 times as large on 5 values (mark 20%); the changes are 46% off; 2 of 2 go the right way. This missed our marks. A remanent value counts only the part of a film that is polar and switches.", "The steepest slope of a uniform reversal's energy against its polarisation, on the route where it's least, against the coercive fields along c of (111) HfO2 films with Ce, Y or Zr: 7.7 times as large on 5 values (mark 50%). This missed our marks. Films switch by nuclei and moving walls.", "Barriers have no measured values. Other dopants weren't checked, nor the effects of vacancies or strain.", "VASP's r²SCAN+rVV10 differs by 4% on 22 barriers (of 74 meV per formula unit on average).", "In undoped crystals, on 24 barriers (of 106 meV per formula unit on average), the differences from the RPA are 5% for r²SCAN+rVV10, 7% for r²SCAN, 5% for PBEsol, 9% for LDA and 12% for HSE06.", "The free path is searched twice, the second time harder, and the lower sound one is kept. ", "Our DFT code warns that the Berry phases' mesh is coarse, but 2×2×4 k-points changed 15 polarisations by 0.3% at most.", "Another quasi-random arrangement of the dopants changed 48 uniform barriers by 11% on average, and 37 meV per formula unit at most."], "starting_state": {"r²SCAN+rVV10": {"a_b_c_A": [5.27, 5.077, 5.074], "angles_deg": [90.5, 90.1, 90.0], "volume_per_cation_site_A3": 33.94, "by_element": {"Be": {"coordination": 3.0, "bond_A": 1.564, "bader_charge_e": 1.76}, "Zr": {"coordination": 6.6, "bond_A": 2.141, "bader_charge_e": 2.69}, "O": {"coordination": 3.3, "bond_A": 2.114, "bader_charge_e": -1.35}}, "mean_anion_shifts_from_fluorite_A": {"tetragonal_along_a": 0.357, "polar_along_c": 0.262, "antipolar_along_c": 0.273}, "mean_stress_in_the_plane_GPa": 0.0}, "gap_eV": {"r²SCAN+rVV10": 4.03, "HSE06": 5.18}}, "uniform_reversal": {"by the tetragonal structure": {"motion": "The threefold oxygens go back through their fluorite sites, and the same layers end polar.", "barrier_meV_per_formula_unit": {"r²SCAN+rVV10": 22.4, "r²SCAN": 22.5, "HSE06": 20.1}, "polarisation_uC_per_cm2": {"r²SCAN+rVV10": 49.0, "r²SCAN": 46.5, "PBEsol": 49.2, "LDA": 51.1}, "steepest_slope_as_a_field_there_and_back_MV_per_cm": {"r²SCAN+rVV10": [6.3, 15.6], "r²SCAN": [8.2, 18.0], "PBEsol": [6.7, 15.1], "LDA": [7.4, 14.7]}, "reversed_state's_energy_meV_per_formula_unit": {"r²SCAN+rVV10": 4.8, "r²SCAN": 4.7, "PBEsol": 3.5, "LDA": 4.1}, "r²SCAN+rVV10": {"tetragonal_minimum": "yes", "anions'_mean_travel_against_the_cations_A": 0.534, "effective_charge_of_an_anion_over_that_travel_e": -1.98, "images": {"charge_switched_uC_per_cm2": [0.0, 7.7, 16.4, 26.0, 35.0, 45.8, 53.0, 55.8, 62.9, 69.7, 76.1, 81.8, 87.0, 92.7, 95.9, 98.1], "energy_meV_per_formula_unit": [0.0, 5.8, 17.0, 22.4, 15.9, 4.0, 0.0, 3.0, 11.8, 19.8, 22.3, 19.6, 15.7, 15.3, 21.1, 4.8], "largest_force_left_eV_per_A": 0.04}}, "top": {"r²SCAN+rVV10": {"a_b_c_A": [5.27, 5.077, 5.091], "angles_deg": [90.4, 91.5, 90.0], "volume_per_cation_site_A3": 34.04, "by_element": {"Be": {"coordination": 3.0, "bond_A": 1.562, "bader_charge_e": 1.76}, "Zr": {"coordination": 6.3, "bond_A": 2.133, "bader_charge_e": 2.69}, "O": {"coordination": 3.1, "bond_A": 2.109, "bader_charge_e": -1.35}}, "mean_anion_shifts_from_fluorite_A": {"tetragonal_along_a": 0.316, "polar_along_c": 0.118, "antipolar_along_c": 0.121}, "mean_stress_in_the_plane_GPa": -0.1}, "gap_eV": {"r²SCAN+rVV10": 4.43, "HSE06": 5.58}}}, "with the layers changing roles": {"motion": "The spacer layers turn polar as the polar ones turn into spacers. Halfway is the Pbcn structure, or the tetragonal one where the antipolar shift vanishes.", "barrier_meV_per_formula_unit": {"r²SCAN+rVV10": 26.5, "PBEsol": 24.6, "LDA": 21.5, "HSE06": 26.1}, "polarisation_uC_per_cm2": {"r²SCAN+rVV10": 46.3, "r²SCAN": 43.8, "PBEsol": 46.4, "LDA": 48.2}, "steepest_slope_as_a_field_there_and_back_MV_per_cm": {"r²SCAN+rVV10": [7.1, 8.1], "PBEsol": [6.8, 8.0], "LDA": [6.7, 7.7]}, "reversed_state's_energy_meV_per_formula_unit": {"r²SCAN+rVV10": -3.9, "r²SCAN": -4.1, "PBEsol": -4.8, "LDA": -5.1}, "no_field": "In r²SCAN the band takes another way, or is too irregular for one.", "antipolar_shift_near_halfway_A": {"r²SCAN+rVV10": 0.0, "r²SCAN": 0.18, "PBEsol": 0.0, "LDA": 0.0}, "r²SCAN+rVV10": {"anions'_mean_travel_against_the_cations_A": 0.493, "effective_charge_of_an_anion_over_that_travel_e": -2.02, "images": {"charge_switched_uC_per_cm2": [0.0, 6.7, 13.3, 20.5, 29.2, 38.9, 43.0, 48.6, 55.3, 65.8, 75.6, 84.4, 92.5], "energy_meV_per_formula_unit": [0.0, 4.6, 14.2, 22.9, 26.5, 23.3, 18.2, 17.6, 21.1, 24.8, 18.4, 4.1, -3.9], "largest_force_left_eV_per_A": 0.03}}, "top": {"r²SCAN+rVV10": {"a_b_c_A": [5.27, 5.077, 5.086], "angles_deg": [90.3, 91.4, 90.0], "volume_per_cation_site_A3": 34.01, "by_element": {"Be": {"coordination": 3.0, "bond_A": 1.576, "bader_charge_e": 1.76}, "Zr": {"coordination": 6.2, "bond_A": 2.133, "bader_charge_e": 2.69}, "O": {"coordination": 3.1, "bond_A": 2.109, "bader_charge_e": -1.35}}, "mean_anion_shifts_from_fluorite_A": {"tetragonal_along_a": 0.309, "polar_along_c": 0.099, "antipolar_along_c": 0.098}, "mean_stress_in_the_plane_GPa": 0.2}, "gap_eV": {"r²SCAN+rVV10": 4.42, "HSE06": 5.57}}}, "across the cation planes": {"motion": "The threefold oxygens go on through a plane of cations, by the Pbcm structure. That moves charge the opposite way to the other two routes.", "barrier_meV_per_formula_unit": {"r²SCAN+rVV10": 139.0, "r²SCAN": 154.5, "PBEsol": 141.0, "LDA": 134.1, "HSE06": 175.4}, "polarisation_uC_per_cm2": {"r²SCAN+rVV10": 70.5, "r²SCAN": 72.5, "PBEsol": 71.2, "LDA": 71.2}, "steepest_slope_as_a_field_there_and_back_MV_per_cm": {"r²SCAN+rVV10": [22.5, 12.9], "r²SCAN": [22.8, 14.0], "PBEsol": [22.7, 13.5], "LDA": [22.9, 13.3]}, "reversed_state's_energy_meV_per_formula_unit": {"r²SCAN+rVV10": 14.0, "r²SCAN": 15.1, "PBEsol": 12.1, "LDA": 11.3}, "r²SCAN+rVV10": {"anions'_mean_travel_against_the_cations_A": 0.75, "effective_charge_of_an_anion_over_that_travel_e": -2.02, "images": {"charge_switched_uC_per_cm2": [0.0, 7.0, 15.5, 26.9, 45.3, 69.9, 88.0, 106.2, 121.8, 133.0, 141.0], "energy_meV_per_formula_unit": [0.0, 7.2, 46.0, 78.3, 115.8, 138.9, 125.5, 87.2, 44.8, 20.0, 14.0], "largest_force_left_eV_per_A": 0.05}}, "top": {"r²SCAN+rVV10": {"a_b_c_A": [5.27, 5.077, 4.923], "volume_per_cation_site_A3": 32.93, "by_element": {"Be": {"coordination": 2.9, "bond_A": 1.574, "bader_charge_e": 1.76}, "Zr": {"coordination": 6.2, "bond_A": 2.132, "bader_charge_e": 2.67}, "O": {"coordination": 3.0, "bond_A": 2.1, "bader_charge_e": -1.34}}, "mean_anion_shifts_from_fluorite_A": {"tetragonal_along_a": 0.385, "polar_along_c": 0.627, "antipolar_along_c": 0.611}, "mean_stress_in_the_plane_GPa": 0.5}, "gap_eV": {"r²SCAN+rVV10": 3.47, "HSE06": 4.6}}}}, "easiest_uniform_route": {"r²SCAN+rVV10": "by the tetragonal structure", "LDA": "by the tetragonal structure or with the layers changing roles (within 2 meV)", "HSE06": "by the tetragonal structure"}, "lowest_free_path_found": {"search": "PET-MAD relaxed 14 paths, towards 3 reversed states. The one that was kept, by its r²SCAN+rVV10 top, began as the route by the tetragonal structure, taken as a moving front. It has 3 high summits in PET-MAD, of which r²SCAN+rVV10 refined 1.", "barrier_meV_per_formula_unit": {"PBEsol": 17.1, "LDA": 15.2, "HSE06": 16.2}, "r²SCAN+rVV10": {"barrier_eV_per_cell": 0.62, "barrier_over_the_lowest_uniform_one": 0.87, "rows_of_oxygen_at_the_top": {"under a fifth of the way": 1, "on their way": 7, "over four fifths of the way": 0}}, "top": {"r²SCAN+rVV10": {"a_b_c_A": [5.27, 5.077, 5.094], "angles_deg": [90.4, 92.0, 90.0], "volume_per_cation_site_A3": 34.05, "by_element": {"Be": {"coordination": 3.0, "bond_A": 1.56, "bader_charge_e": 1.76}, "Zr": {"coordination": 6.3, "bond_A": 2.134, "bader_charge_e": 2.69}, "O": {"coordination": 3.1, "bond_A": 2.109, "bader_charge_e": -1.35}}, "mean_anion_shifts_from_fluorite_A": {"tetragonal_along_a": 0.318, "polar_along_c": 0.117, "antipolar_along_c": 0.127}, "mean_stress_in_the_plane_GPa": -0.2}, "gap_eV": {"r²SCAN+rVV10": 4.42, "HSE06": 5.58}}}, "changes": {"from": "ZrO2 with Be on 3.12% of the cation sites and compensating vacancies on 1.56% of the O sites, stress-free", "the barrier to uniform reversal by the tetragonal structure, in meV per formula unit": {"r²SCAN+rVV10": 0.0, "r²SCAN": -0.3, "PBEsol": 0.0, "LDA": 0.5, "methods_agree_on_the_sign": "too close to tell"}, "the barrier to uniform reversal with the layers changing roles, in meV per formula unit": {"r²SCAN+rVV10": 1.1, "PBEsol": 0.9, "HSE06": 1.0, "methods_agree_on_the_sign": "too close to tell among these, but there is no value in r²SCAN"}, "the barrier to uniform reversal across the cation planes, in meV per formula unit": {"r²SCAN+rVV10": 3.6, "r²SCAN": 4.1, "PBEsol": 4.2, "LDA": 4.2, "HSE06": 4.3, "methods_agree_on_the_sign": "yes"}, "the barrier on the lowest free path found, in meV per formula unit": {"PBEsol": -2.2, "LDA": -0.5, "HSE06": -3.1, "methods_agree_on_the_sign": "too close to tell among these, but there is no value in r²SCAN"}, "the polarisation that reverses by the tetragonal structure, in μC/cm²": {"r²SCAN+rVV10": -0.3, "r²SCAN": -0.7, "PBEsol": -0.5, "LDA": -0.5, "methods_agree_on_the_sign": "too close to tell"}, "the polarisation that reverses across the cation planes, in μC/cm²": {"r²SCAN+rVV10": 0.3, "r²SCAN": 0.7, "PBEsol": 0.4, "LDA": 0.4, "methods_agree_on_the_sign": "too close to tell"}}, "r²SCAN+rVV10_structure_at_the_top_by_the_tetragonal_structure": {"cell_A": [[10.539, 0.0, 0.0], [0.0, 10.154, 0.0], [-0.273, -0.063, 10.179]], "fractional_positions": {"Be": "0.0452 0.9177 0.9955", "Zr": "0.0053 0.0080 0.5074; 0.0143 0.2678 0.2724; 0.9927 0.2413 0.7695; 0.0088 0.5106 0.0024; 0.0012 0.5088 0.5146; 0.9981 0.7590 0.2580; 0.9898 0.7564 0.7652; 0.2357 0.0070 0.2558; 0.2377 0.0098 0.7646; 0.2601 0.2426 0.0070; 0.2546 0.2439 0.5116; 0.2413 0.5083 0.2593; 0.2368 0.5024 0.7612; 0.2679 0.7436 0.0070; 0.2467 0.7501 0.5124; 0.5150 0.0066 0.0102; 0.5024 0.0131 0.5101; 0.4894 0.2624 0.2672; 0.4908 0.2568 0.7586; 0.5127 0.5093 0.0060; 0.5048 0.5157 0.5055; 0.4840 0.7576 0.2703; 0.4890 0.7513 0.7565; 0.7365 0.9875 0.2715; 0.7368 0.0121 0.7602; 0.7503 0.2533 0.9990; 0.7594 0.2446 0.4977; 0.7508 0.4929 0.2548; 0.7408 0.5069 0.7535; 0.7621 0.7484 0.0091; 0.7595 0.7438 0.5080", "O": "0.1536 0.1593 0.1555; 0.1087 0.1306 0.3947; 0.1417 0.1331 0.6382; 0.1149 0.1390 0.8871; 0.0868 0.4098 0.1596; 0.1512 0.3798 0.3983; 0.0793 0.3892 0.6597; 0.1629 0.3932 0.9129; 0.1544 0.6504 0.1426; 0.0999 0.6298 0.3897; 0.1420 0.6327 0.6383; 0.1089 0.6357 0.8868; 0.0767 0.9070 0.1449; 0.1480 0.8809 0.3892; 0.0832 0.8866 0.6478; 0.1626 0.8842 0.9042; 0.4109 0.1248 0.1366; 0.3545 0.1239 0.3851; 0.3912 0.1209 0.6366; 0.3593 0.1107 0.8891; 0.3388 0.3683 0.1599; 0.4020 0.3701 0.4108; 0.3281 0.3587 0.6626; 0.4128 0.3579 0.9115; 0.4044 0.6222 0.1372; 0.3505 0.6264 0.3878; 0.3909 0.6192 0.6339; 0.3593 0.6124 0.8857; 0.3335 0.8684 0.1552; 0.3983 0.8705 0.4098; 0.3276 0.8611 0.6617; 0.4194 0.8563 0.9124; 0.6824 0.1099 0.1238; 0.6057 0.1292 0.3809; 0.6431 0.1441 0.6321; 0.6014 0.1383 0.8847; 0.5968 0.3724 0.1436; 0.6520 0.3828 0.3967; 0.5760 0.4019 0.6566; 0.6570 0.3935 0.8966; 0.6611 0.6139 0.1230; 0.6042 0.6300 0.3752; 0.6415 0.6405 0.6296; 0.6061 0.6383 0.8803; 0.5845 0.8816 0.1608; 0.6467 0.8835 0.4166; 0.5749 0.9041 0.6674; 0.6716 0.8977 0.9138; 0.8631 0.1226 0.3602; 0.8919 0.1194 0.6256; 0.8488 0.1326 0.8771; 0.8489 0.3358 0.1567; 0.9040 0.3697 0.4032; 0.8271 0.3668 0.6450; 0.9074 0.3719 0.8996; 0.9060 0.6136 0.1376; 0.8514 0.6169 0.3850; 0.8930 0.6227 0.6357; 0.8558 0.6224 0.8817; 0.8318 0.8493 0.1730; 0.9009 0.8653 0.4131; 0.8285 0.8595 0.6708; 0.9267 0.8572 0.9272"}}, "notes_on_the_results": {"doubts": ["In r²SCAN the band with the layers changing roles settled on another way than in r²SCAN+rVV10, so its top (24.3 meV per formula unit) isn't counted as this route's barrier.", "In r²SCAN no saddle was found near the free path's top, so it has no value there."]}, "run_times": ["tighter r²SCAN+rVV10 relaxations of the phases in our DFT code, 6 runs (95 atoms): 53 to 80 s each on 8 vCPUs (AMD EPYC, AMD EPYC 9755, Intel Xeon 6975P-C).", "one route's r²SCAN+rVV10 relaxations and elastic bands in our DFT code, with starts and steps from PET-MAD, 4 runs (95 atoms): 756 to 2,097 s each on 8 vCPUs (AMD EPYC 9755).", "a search for paths with PET-MAD, and its r²SCAN+rVV10 saddles in our DFT code, 2 runs (95 atoms): 928 to 1,066 s each on 16 vCPUs (Intel Xeon 6975P-C).", "r²SCAN+rVV10 single points in our DFT code, with a search for lower electronic states and Bader charges (95 atoms): 2,900 s on 8 vCPUs (Intel Xeon Platinum 8488C).", "the phases, bands and saddle relaxed again in r²SCAN, in our DFT code, with steps from PET-MAD (95 atoms): 3,174 s on 8 vCPUs (AMD EPYC 9755).", "tighter r²SCAN relaxations of the phases in our DFT code (95 atoms): 294 s on 8 vCPUs (AMD EPYC 9755).", "r²SCAN single points in our DFT code, with a search for lower electronic states (95 atoms): 2,085 s on 8 vCPUs (AMD EPYC 9755).", "the phases, bands and saddle relaxed again in PBEsol, in our DFT code, with steps from PET-MAD (95 atoms): 2,013 s on 8 vCPUs (AMD EPYC 9755).", "tighter PBEsol relaxations of the phases in our DFT code (95 atoms): 196 s on 8 vCPUs (AMD EPYC 9755).", "PBEsol single points in our DFT code, with a search for lower electronic states (95 atoms): 168 s on 8 vCPUs (AMD EPYC 9755).", "the phases, bands and saddle relaxed again in LDA, in our DFT code, with steps from PET-MAD (95 atoms): 1,518 s on 8 vCPUs (AMD EPYC 9755).", "tighter LDA relaxations of the phases in our DFT code (95 atoms): 186 s on 8 vCPUs (AMD EPYC 9755).", "LDA single points in our DFT code, with a search for lower electronic states (95 atoms): 156 s on 8 vCPUs (AMD EPYC 9755).", "HSE06 single points in our DFT code, with a search for lower electronic states (95 atoms): 57 s on one H100.", "r²SCAN+rVV10 single points in our DFT code, with a search for lower electronic states and Berry phases (95 atoms): 2,007 s on 8 vCPUs (AMD EPYC 9755).", "r²SCAN single points in our DFT code, with a search for lower electronic states and Berry phases (95 atoms): 2,113 s on 8 vCPUs (AMD EPYC 9755).", "PBEsol single points in our DFT code, with a search for lower electronic states and Berry phases (95 atoms): 545 s on 8 vCPUs (AMD EPYC 9755).", "LDA single points in our DFT code, with a search for lower electronic states and Berry phases (95 atoms): 527 s on 8 vCPUs (AMD EPYC 9755)."]}